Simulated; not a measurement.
{"formula": "BaLu2S4", "space_group": "Pnma", "property": "phonon spectrum", "method": {"name": "harmonic phonons by finite displacements in r²SCAN", "program": "The DFT code for the forces and phonopy 4.13 for the interpolation, with our own scripts for the force constants and sums", "known_error": "In our tests of r²SCAN on insulators without moments, the highest optical frequency at Γ, without any longitudinal shift, was typically 1.3% from the measured one (91 crystals) and the entropy at 298 K 1.2% (62), with nine in ten within about 6 and 4%, but one soft polar mode was 30% too low."}, "notes": ["The force constants are from frozen waves at 8 distinct wavevectors, on a superlattice that is at least 7 Å across.", "The LO–TO splitting is from Born charges and ε∞ found by perturbation theory with r²SCAN.", "The optical frequencies at Γ are without the shift of the longitudinal modes.", "On a superlattice under 10 Å across the displacements may be off by 5% or more, since it has few of the long waves on which they rest.", "The sums over the modes are given whether or not the crystal survives to each temperature, and leave out anharmonicity and thermal expansion.", "An instability between the calculated wavevectors could be missed, as could a weak one to a uniform strain.", "The Debye temperature is that of a Debye spectrum with the same mean frequency, and can lie far from the usual one, which rests on the sound waves.", "The dispersion's lines are in the reciprocal axes of the conventional cell, and run from Γ up to the wave that doubles the primitive cell. A point with * is interpolated, which is least sure for the lowest branches, and can make a real mode imaginary. At ζ = 0 the longitudinal modes have their shift for that direction. On a superlattice under 10 Å across, a low mode with * can be off by half or more, as one was in our test of HfVGe.", "Wavevectors q are in the reciprocal axes of the conventional cell.", "The remaining notes are on the crystal's structure and ground state.", "The gap in r²SCAN is typically 20 to 30% too narrow, by our tests."], "structure": {"cell": {"a": 12.17, "b": 3.959, "c": 14.304}, "sites": [["Ba", "4c", 0.241, 0.25, 0.1631], ["Lu", "4c", 0.064, 0.25, 0.3914], ["Lu", "4c", 0.0794, 0.25, 0.8994], ["S", "4c", 0.0819, 0.25, 0.5756], ["S", "4c", 0.2941, 0.25, 0.8426], ["S", "4c", 0.3787, 0.25, 0.5235], ["S", "4c", 0.4757, 0.25, 0.2833]], "relaxed_in": "r²SCAN", "starting_structure": "a measured one from the Crystallography Open Database"}, "values": {"has_imaginary_modes": false, "highest_frequency_cm-1": 330, "optical_frequencies_at_gamma_cm-1": [47, 48, 49, 50, 53, 57, 59, 59, 64, 66, 68, 70, 71, 71, 76, 76, 77, 77, 80, 81, 91, 94, 94, 105, 108, 112, 114, 119, 127, 129, 129, 131, 142, 154, 156, 159, 162, 175, 180, 180, 185, 191, 194, 196, 199, 206, 208, 209, 210, 212, 215, 216, 219, 225, 225, 225, 227, 227, 233, 233, 233, 233, 236, 236, 237, 247, 250, 258, 264, 269, 274, 281, 292, 295, 299, 305, 307, 320, 320, 326, 329], "highest_longitudinal_frequency_at_gamma_cm-1": 330, "frequencies_at_zone_boundary_cm-1": {"q = (0, 0, 1/2)": [27, 27, 30, 30, 51, 51, 54, 54, 59, 59, 60, 60, 63, 63, 67, 67, 68, 68, 76, 76, 79, 79, 87, 87, 94, 94, 109, 109, 114, 114, 121, 121, 131, 131, 136, 136, 156, 156, 162, 162, 178, 178, 188, 188, 196, 196, 200, 200, 204, 204, 213, 213, 214, 214, 220, 220, 224, 224, 225, 225, 232, 232, 234, 234, 235, 235, 237, 237, 256, 256, 266, 266, 276, 276, 294, 294, 303, 303, 305, 305, 323, 323, 330, 330], "q = (1/2, 0, 0)": [31, 31, 33, 33, 53, 53, 53, 53, 56, 56, 60, 60, 61, 61, 69, 69, 75, 75, 76, 76, 79, 79, 84, 84, 95, 95, 104, 104, 109, 109, 124, 124, 131, 131, 138, 138, 151, 151, 165, 165, 180, 180, 188, 188, 193, 193, 194, 194, 206, 206, 213, 213, 217, 217, 222, 222, 226, 226, 227, 227, 233, 233, 235, 235, 236, 236, 237, 237, 256, 256, 261, 261, 281, 281, 291, 291, 302, 302, 307, 307, 320, 320, 327, 327], "q = (1/2, 0, 1/2)": [40, 40, 42, 42, 42, 42, 43, 43, 64, 64, 69, 69, 69, 69, 70, 70, 71, 71, 76, 76, 78, 78, 80, 80, 88, 88, 91, 91, 121, 121, 126, 126, 131, 131, 136, 136, 154, 154, 160, 160, 188, 188, 190, 190, 191, 191, 192, 192, 206, 206, 211, 211, 220, 220, 223, 223, 224, 224, 226, 226, 235, 235, 235, 235, 235, 235, 235, 235, 257, 257, 261, 261, 280, 280, 292, 292, 303, 303, 305, 305, 324, 324, 327, 327], "q = (1/2, 1/2, 0)": [72, 72, 72, 72, 75, 75, 75, 75, 78, 78, 78, 78, 84, 84, 84, 84, 88, 88, 88, 88, 97, 97, 97, 97, 107, 107, 107, 107, 130, 130, 130, 130, 142, 142, 142, 142, 161, 161, 161, 161, 168, 168, 168, 168, 215, 215, 215, 215, 222, 222, 222, 222, 227, 227, 227, 227, 237, 237, 237, 237, 246, 246, 246, 246, 249, 249, 249, 249, 261, 261, 261, 261, 273, 273, 273, 273, 289, 289, 289, 289, 302, 302, 302, 302], "q = (0, 1/2, 0)": [73, 73, 74, 74, 75, 75, 75, 75, 77, 77, 78, 78, 82, 82, 82, 82, 87, 87, 88, 88, 96, 96, 98, 98, 102, 102, 116, 116, 128, 128, 134, 134, 138, 138, 142, 142, 160, 160, 162, 162, 167, 167, 169, 169, 214, 214, 215, 215, 219, 219, 219, 219, 228, 228, 230, 230, 238, 238, 239, 239, 242, 242, 245, 245, 246, 246, 256, 256, 258, 258, 265, 265, 272, 272, 274, 274, 287, 287, 289, 289, 302, 302, 302, 302], "q = (1/2, 1/2, 1/2)": [73, 73, 73, 73, 75, 75, 75, 75, 80, 80, 80, 80, 85, 85, 85, 85, 86, 86, 86, 86, 95, 95, 95, 95, 110, 110, 110, 110, 128, 128, 128, 128, 143, 143, 143, 143, 161, 161, 161, 161, 168, 168, 168, 168, 216, 216, 216, 216, 220, 220, 220, 220, 230, 230, 230, 230, 236, 236, 236, 236, 246, 246, 246, 246, 251, 251, 251, 251, 262, 262, 262, 262, 269, 269, 269, 269, 290, 290, 290, 290, 302, 302, 302, 302], "q = (0, 1/2, 1/2)": [74, 74, 74, 74, 75, 75, 75, 75, 78, 78, 80, 80, 81, 81, 82, 82, 84, 84, 89, 89, 94, 94, 95, 95, 104, 104, 118, 118, 128, 128, 133, 133, 139, 139, 144, 144, 159, 159, 162, 162, 167, 167, 168, 168, 214, 214, 215, 215, 218, 218, 220, 220, 226, 226, 236, 236, 237, 237, 239, 239, 239, 239, 243, 243, 256, 256, 257, 257, 259, 259, 261, 261, 269, 269, 272, 272, 288, 288, 291, 291, 302, 302, 302, 302]}, "dispersion_cm-1": {"(ζ, 0, 0)": {"ζ = 0": [0, 0, 0, 47, 48, 49, 50, 53, 57, 59, 59, 64, 66, 68, 70, 71, 71, 75, 76, 77, 77, 80, 81, 91, 94, 94, 105, 108, 114, 115, 119, 127, 129, 129, 131, 142, 154, 156, 162, 172, 175, 180, 180, 185, 191, 195, 196, 199, 206, 208, 209, 212, 215, 216, 219, 220, 225, 225, 227, 227, 233, 233, 233, 233, 236, 236, 237, 247, 250, 254, 264, 269, 274, 281, 292, 295, 299, 302, 307, 308, 320, 320, 326, 329], "ζ = 1/4*": [16, 17, 30, 43, 45, 50, 52, 53, 56, 57, 58, 63, 66, 68, 70, 70, 75, 75, 77, 78, 79, 80, 81, 83, 96, 96, 101, 106, 114, 114, 120, 125, 129, 131, 135, 140, 151, 156, 159, 170, 179, 180, 183, 186, 190, 194, 194, 202, 202, 206, 212, 214, 216, 218, 218, 222, 224, 227, 227, 227, 230, 233, 233, 233, 236, 236, 236, 247, 250, 255, 263, 265, 277, 282, 291, 294, 301, 303, 307, 308, 320, 320, 326, 328], "ζ = 1/2": [31, 31, 33, 33, 53, 53, 53, 53, 56, 56, 60, 60, 61, 61, 69, 69, 75, 75, 76, 76, 79, 79, 84, 84, 95, 95, 104, 104, 109, 109, 124, 124, 131, 131, 138, 138, 151, 151, 165, 165, 180, 180, 188, 188, 193, 193, 194, 194, 206, 206, 213, 213, 217, 217, 222, 222, 226, 226, 227, 227, 233, 233, 235, 235, 236, 236, 237, 237, 256, 256, 261, 261, 281, 281, 291, 291, 302, 302, 307, 307, 320, 320, 327, 327]}, "(0, ζ, 0)": {"ζ = 0": [0, 0, 0, 47, 48, 49, 50, 53, 57, 59, 59, 64, 66, 68, 70, 71, 71, 75, 76, 77, 77, 80, 81, 91, 94, 94, 105, 108, 112, 114, 119, 127, 129, 129, 131, 142, 154, 156, 159, 162, 175, 180, 180, 191, 195, 196, 199, 205, 208, 209, 210, 212, 214, 216, 219, 225, 225, 225, 226, 227, 233, 233, 233, 233, 236, 236, 237, 247, 250, 258, 264, 269, 275, 281, 292, 295, 299, 303, 305, 307, 320, 320, 326, 329], "ζ = 1/4*": [49, 50, 60, 61, 63, 67, 68, 68, 70, 74, 74, 77, 79, 79, 83, 84, 88, 90, 92, 93, 97, 97, 102, 104, 106, 109, 109, 116, 116, 117, 118, 121, 121, 124, 128, 130, 152, 155, 160, 161, 169, 173, 178, 183, 207, 209, 213, 214, 217, 219, 221, 222, 223, 225, 225, 227, 229, 232, 233, 233, 234, 237, 237, 239, 240, 245, 251, 252, 260, 264, 266, 267, 270, 275, 282, 284, 286, 288, 290, 297, 307, 308, 308, 309], "ζ = 1/2": [73, 73, 74, 74, 75, 75, 75, 75, 77, 77, 78, 78, 82, 82, 82, 82, 87, 87, 88, 88, 96, 96, 98, 98, 102, 102, 116, 116, 128, 128, 134, 134, 138, 138, 142, 142, 160, 160, 162, 162, 167, 167, 169, 169, 214, 214, 215, 215, 219, 219, 219, 219, 228, 228, 230, 230, 238, 238, 239, 239, 242, 242, 245, 245, 246, 246, 256, 256, 258, 258, 265, 265, 272, 272, 274, 274, 287, 287, 289, 289, 302, 302, 302, 302]}, "(0, 0, ζ)": {"ζ = 0": [0, 0, 0, 47, 48, 49, 50, 53, 57, 59, 59, 64, 66, 68, 70, 71, 71, 75, 76, 77, 77, 80, 81, 91, 94, 95, 105, 110, 112, 114, 119, 127, 129, 130, 131, 142, 154, 157, 159, 162, 175, 180, 185, 191, 195, 196, 199, 204, 206, 208, 210, 212, 215, 216, 216, 219, 225, 225, 225, 227, 227, 233, 233, 233, 233, 236, 237, 247, 250, 258, 264, 269, 275, 276, 292, 295, 299, 305, 305, 307, 320, 326, 329, 330], "ζ = 1/4*": [14, 16, 26, 39, 42, 51, 52, 58, 58, 58, 60, 64, 66, 66, 68, 69, 69, 75, 76, 76, 77, 79, 80, 85, 96, 101, 102, 110, 112, 115, 118, 125, 129, 131, 133, 140, 154, 157, 161, 162, 176, 179, 186, 191, 194, 198, 198, 203, 204, 206, 212, 212, 215, 215, 217, 220, 225, 225, 225, 226, 229, 233, 233, 233, 234, 235, 236, 243, 253, 257, 264, 268, 275, 276, 293, 295, 300, 305, 305, 306, 321, 325, 329, 330], "ζ = 1/2": [27, 27, 30, 30, 51, 51, 54, 54, 59, 59, 60, 60, 63, 63, 67, 67, 68, 68, 76, 76, 79, 79, 87, 87, 94, 94, 109, 109, 114, 114, 121, 121, 131, 131, 136, 136, 156, 156, 162, 162, 178, 178, 188, 188, 196, 196, 200, 200, 204, 204, 213, 213, 214, 214, 220, 220, 224, 224, 225, 225, 232, 232, 234, 234, 235, 235, 237, 237, 256, 256, 266, 266, 276, 276, 294, 294, 303, 303, 305, 305, 323, 323, 330, 330]}}, "density_of_states": {"bin_width_cm-1": 20, "percent_of_modes": [0, 1, 4, 13, 11, 7, 7, 4, 5, 2, 8, 15, 7, 7, 5, 5, 1]}, "mean_frequency_cm-1": 174, "mean_frequency_by_element_cm-1": {"Ba": 94, "Lu": 103, "S": 229}, "debye_temperature_of_the_mean_frequency_K": 334, "widest_gap_cm-1": 6, "branch_groups": [{"branches": 36, "range_cm-1": [0, 144], "kinetic_energy_percent": {"Lu": 60, "Ba": 32}}, {"branches": 48, "range_cm-1": [150, 330], "kinetic_energy_percent": {"S": 94}}], "zero_point_energy_meV_per_atom": 32.3, "vibrational_free_energy_meV_per_atom": {"50 K": 32, "100 K": 28, "200 K": 9, "298 K": -21, "600 K": -156, "1000 K": -393}, "vibrational_entropy_J_per_K_mol_atoms": {"50 K": 3.9, "100 K": 11.6, "200 K": 24.6, "298 K": 33.6, "600 K": 50.4, "1000 K": 63.0}, "isochoric_heat_capacity_J_per_K_mol_atoms": {"50 K": 7.4, "100 K": 15.2, "200 K": 21.5, "298 K": 23.3, "600 K": 24.5, "1000 K": 24.8}, "isochoric_specific_heat_at_298_K_J_per_g_K": 0.265, "mean_on_site_force_constant_N_per_m": {"Ba": 80, "Lu": 135, "S": 105}, "rms_displacement_along_one_axis_at_298_K_Å": {"Ba": 0.091, "Lu": 0.082, "S": 0.087}, "rms_displacement_along_one_axis_at_0_K_Å": {"Ba": 0.038, "Lu": 0.034, "S": 0.051}, "rms_displacement_by_axis_at_298_K_Å": {"Ba": {"a": 0.091, "b": 0.085, "c": 0.096}, "Lu": {"a": 0.086, "b": 0.079, "c": 0.082}, "S": {"a": 0.088, "b": 0.083, "c": 0.089}}}, "ground_state": {"method": "r²SCAN", "program": "dft", "energy_above_hull_meV_per_atom": 0, "magnetic_order": "none"}, "notes_on_the_results": {"notes": ["The zone's boundary is listed only where a wave doubles the cell. The softest mode there has 58% of its kinetic energy on Lu, 23% on Ba and 19% on S, and moves the atoms mostly along a."]}, "run_times": {"this_property": ["r²SCAN single point, 115 runs: from 19 s (28 atoms, 48 k-points) to 5.2 min (56 atoms, 24 k-points) on 16 vCPUs, summing to 3.0 h.", "r²SCAN DFPT permittivity and Born charges with their ground state (28 atoms, 24 k-points, further k-points of its own for the field's response): 3.4 min on 16 vCPUs (Intel Xeon).", "phonopy, phonon spectrum and thermal properties from given force constants (28 atoms): 5 s on 4 vCPUs (AMD EPYC).", "phonopy, phonon density of states from given force constants (28 atoms): 2 s on 4 vCPUs (AMD EPYC).", "phonopy, phonon dispersion from given force constants (28 atoms): 2 s on 4 vCPUs (AMD EPYC).", "Together these used 49 vCPU-hours."]}}